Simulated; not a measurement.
{"formula": "K2EuGeSe5", "space_group": "P2_1/c", "property": "the gap and the moments in HISS, a hybrid with two range separations", "method": {"name": "a middle-range hybrid, starting from the crystal as relaxed in r²SCAN+rVV10", "program": "our DFT code", "run_in": "HISS", "in_general": "HISS has exact exchange only at middle range (Lucero et al., 2012). Spin–orbit coupling and zero-point motion are left out. Allowing for those, in our tests it usually beat HSE06 in main-group semiconductors above 1.5 eV (tetrahedral ones mostly within 0.3), copper and silver halides, and wide-gap ionic crystals, though there it stays too narrow. Narrower gaps were too wide, and transition-metal oxides' by up to 3 eV. Our DFT code gives the levels and the moments, and our own scripts find the band edges among them.", "caveats": ["With divalent europium a hybrid's gap can depend on the code. In HSE06, on the same structures of 18 such crystals, VASP's gap was 6 to about 75% narrower than that of our DFT code, with a median of 13%. The difference was mostly about 0.2 eV, so it matters most in narrow gaps. Our DFT code is probably nearer to HSE06's own result, since its all-electron and PAW gaps agreed within 3% in three such crystals, though no independent code has confirmed that.", "The authors of HISS fitted its three parameters partly to the band gaps of a small set of solids, and this crystal may have been among them."]}, "notes": ["Our DFT code calculated the crystal as relaxed in r²SCAN+rVV10, with no atom moved and in its magnetic order, in HISS, which has exact exchange only at middle range, on PBE: at most 36%, where two electrons are 0.8 Å apart, and none where they meet or are far apart."], "values": {"band_gap_by_HISS_in_eV": 2.28, "excess_of_the_least_direct_gap_over_the_band_gap_by_HISS_in_eV": 0.01}, "structure": {"cell": {"a": 11.747, "b": 9.885, "c": 8.801, "beta": 90.51}, "sites": [["K", "4e", 0.0417, 0.2042, 0.0223], ["K", "4e", 0.1985, 0.5496, 0.8705], ["Eu", "4e", 0.4844, 0.2283, 0.1029], ["Ge", "4e", 0.2525, 0.0175, 0.7985], ["Se", "4e", 0.0687, 0.5123, 0.1979], ["Se", "4e", 0.2531, 0.6425, 0.5037], ["Se", "4e", 0.2894, 0.2425, 0.8662], ["Se", "4e", 0.4066, 0.537, 0.1355], ["Se", "4e", 0.4181, 0.5649, 0.67]], "relaxed_in": "r²SCAN+rVV10", "starting_structure": "a measured one from the Crystallography Open Database"}, "notes_on_the_results": {"notes": ["Band gap (HISS): 2.28 eV, indirect, from the zone-boundary point k = (0, 0.5, 0) to a point near k = (0.2, 0, 0.28). Both edges belong to the majority spin. The least direct gap within one spin is 2.29 eV, at a point near k = (0.2, 0, 0.28). r²SCAN+rVV10's own gap is 0.28 eV, and direct. Here k is in the reciprocal axes of the conventional cell. With divalent europium the gap in other hybrids depends on the code: VASP's is usually narrower than our DFT code's.", "Moments in HISS: Eu 6.91 (6.82 before) μB, with a net moment of 7.00 μB per formula unit."]}, "run_times": {"this_calculation": ["Our DFT code, HISS single point with band energies, 3 runs (36 atoms, 4 k-points, spin-polarised): from 17 min (bands at 7 k-points) to 21 min (bands at 11 k-points) on 32 vCPUs (AMD EPYC), summing to 57 min."]}}